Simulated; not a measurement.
{"formula": "MgMnSbO6", "space_group": "P-31c", "property": "Bader charges", "method": {"name": "r²SCAN+U (U = 1.7 eV on Mn), with Bader's analysis of the density", "program": "our DFT code", "known_error": "In our tests on over 100 crystals, our DFT code's and VASP's mean charges of an element differed by 0.01 e in the median, and by about 0.3 e at most, in perchlorates, where our DFT code's match a calculation with all the electrons."}, "notes": ["A Bader charge is not an oxidation state: in a salt it's usually smaller, and in an alloy it also counts how the atoms share the space.", "Our own script averages the atoms' charges, and gives any maximum of the density on a bond between two like atoms of a non-metal or metalloid to those atoms.", "Electrons between the atoms, as in an electride, count as an atom's unless the density has a maximum there.", "The values leave out spin–orbit coupling.", "The remaining notes are on the crystal's structure and ground state.", "r²SCAN+U can choose the wrong magnetic order, or give one to a crystal that really has none."], "caution": "The crystal's structure or ground state is in some doubt; see the notes after the results.", "values": {"mean_charges_e": {"Mg": 1.78, "Mn": 2.04, "Sb": 3.06, "O": -1.15}, "mean_basin_volumes_Å3": {"Mg": 4.9, "Mn": 6.5, "Sb": 8.9, "O": 12.7}}, "structure": {"cell": {"a": 5.049, "c": 8.756}, "sites": [["Mg", "2b", 0, 0, 0], ["Mn", "2c", "1/3", "2/3", 0.25], ["Sb", "2d", "2/3", "1/3", 0.25], ["O", "12i", 0.0133, 0.3585, 0.1319]], "relaxed_in": "r²SCAN+U (U = 1.7 eV on Mn)", "starting_structure": "a calculated one from the Alexandria database"}, "ground_state": {"method": "r²SCAN+U", "program": "our DFT code", "energy_above_hull_meV_per_atom": 150, "magnetic_order": "ferromagnetic"}, "notes_on_the_results": {"notes": ["The remaining notes are on the crystal's structure and ground state.", "The crystal comes out as a metal with its U, which suits insulators: a U favours moments, and an order of charges or orbitals that would open a gap can be missed."]}, "run_times": {"this_property": ["Our DFT code, r²SCAN+U single point with Bader charges (18 atoms, 600 k-points, spin-polarised): 31 s on 16 vCPUs (AMD EPYC)."]}}